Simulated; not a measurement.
{"formula": "KCrVBr6", "space_group": "P-31c", "property": "magnetic ground state among collinear orders", "method": {"name": "r²SCAN+U+rVV10 (U = 1 eV on Cr and 1 eV on V)", "program": "dft", "known_error": "On oxides and halides with a U in our tests, it told rightly whether a magnet has a net moment or is an antiferromagnet in 158 of 184, missed measured ordered moments by 0.3 μB on average, and gave an order to 10 of 11 that really have none. Its competing phases and elements may have used any of our builds. Put on one zero, their energies agreed within 0.13 meV per atom in nine of ten, but about one magnetic run in fifty ended in another state."}, "notes": ["The moments are spins alone, and a site's is that within a sphere whose radius is about 0.4 of its atom's shortest bond.", "In our tests on five chlorides and bromides, the gap in r²SCAN with a U was up to 1.5 eV too narrow."], "caution": "Some of these results are doubtful; see the notes after them.", "structure": {"cell": {"a": 6.652, "c": 14.245}, "sites": [["K", "2b", 0, 0, 0], ["Cr", "2c", "1/3", "2/3", 0.25], ["V", "2d", "2/3", "1/3", 0.25], ["Br", "12i", 0.0115, 0.3696, 0.1474]], "relaxed_in": "r²SCAN+U+rVV10 (U = 1 eV on Cr and 1 eV on V)", "starting_structure": "a calculated one from the Alexandria database"}, "values": {"magnetic_order": "ferromagnetic", "kind_of_order_is_decided_in_this_method": false, "net_moment_μB_per_formula_unit": 6.0, "magnetisation_T": 0.26, "site_moments_μB": {"Cr": 2.98, "V": 2.54, "Br": -0.03}, "list_of_orders": [{"order": "parallel spins", "energy_meV_per_magnetic_atom": 0}, {"order": "spins opposed in none of the Cr–V pairs at 3.84 Å and half at 7.12 Å", "energy_meV_per_magnetic_atom": 0.1}, {"order": "spins opposed in none of the Cr–V pairs at 3.84 Å and all at 7.12 Å", "energy_meV_per_magnetic_atom": 0.2}, {"order": "spins opposed in 1/3 of the Cr–V pairs at 3.84 Å and none at 7.12 Å", "energy_meV_per_magnetic_atom": 10.4}, {"order": "spins opposed in all of the Cr–V pairs at 3.84 Å and none at 7.12 Å", "energy_meV_per_magnetic_atom": 30}, {"order": "Cr opposed to V (spins opposed in all of the Cr–V pairs at 3.84 Å and all at 7.12 Å)", "energy_meV_per_magnetic_atom": 30}]}, "ground_state": {"method": "r²SCAN+U+rVV10", "program": "dft", "energy_above_hull_meV_per_atom": 28}, "notes_on_the_results": {"notes": ["By their coarse meshes of k-points, the list's energies can be several meV off.", "The magnetic order is undecided, since the lowest states are too close to rank with confidence. One of them has opposed spins and no net moment, and the values are for another.", "This is the lowest state found from 14 collinear starts. The list's distances and energies, per Cr or V atom, are from rougher runs with fewer k-points, on the structure relaxed from parallel spins. The list leaves out further states, from +10.5 up."]}}